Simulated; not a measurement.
{"formula": "Bi5TiNbWO15", "space_group": "C2", "property": "relaxed structure and formation energy", "method": {"name": "r²SCAN", "program": "dft", "known_error": "On oxides and halides in our tests, it missed measured formation enthalpies by 0.07 eV per atom and volumes by 1% on average. Its competing phases and elements may have used any of our builds. Put on one zero, their energies agreed within 0.13 meV per atom in nine of ten, but about one magnetic run in fifty ended in another state."}, "notes": ["A learned potential took the relaxation's first steps, and DFT finished it. No distortion of lower symmetry was looked for, except any that an order of spins or orbitals brings, so the crystal may be unstable against one.", "The values with spin–orbit coupling rest on a further run, with no atom moved. All the others leave it out. In our tests on four compounds of Pb, formation energies lay 0.12 eV per atom below measured enthalpies on average without the coupling, and 0.03 below with it.", "The hull is built from a list of measured and predicted phases of these elements, in the same method. Most of those were relaxed by a learned potential and then loosely by DFT, which in a few left the potential's cell as it was.", "In our tests the cohesive energies of 22 transition metals missed by 0.4 eV per atom on average, and a compound carries its elements' errors in proportion.", "Without spin–orbit coupling, which lowers free atoms of Tl, Pb, Bi and Po, the cohesive energy is too high.", "A label such as Bi1 counts that element's sites, in the structure's order.", "Our list of phases has no other structure of this formula, so none was compared.", "The relaxed crystal is itself among the listed phases, one from the Materials Project."], "structure": {"cell": {"a": 42.217, "b": 5.489, "c": 5.439, "beta": 97.1}, "sites": [["Bi", "4c", 0.0687, -0.0071, 0.0415], ["Bi", "4c", 0.069, 0.4978, 0.5889], ["Bi", "4c", 0.1298, 0, 0.5972], ["Bi", "4c", 0.1301, 0.4921, 0.1468], ["Bi", "4c", 0.2494, 0.0168, 0.7576], ["Ti", "4c", 0.1978, 0.0668, 0.2006], ["Nb", "4c", 0.1977, 0.5691, 0.7014], ["W", "2a", 0, 0.5301, 0], ["W", "2b", 0, 0.0302, 0.5], ["O", "4c", 0.0082, 0.3209, 0.2532], ["O", "4c", 0.0082, 0.8207, 0.2624], ["O", "4c", 0.0425, 0.0999, 0.6197], ["O", "4c", 0.0425, 0.6005, 0.9619], ["O", "4c", 0.0997, 0.2759, 0.3596], ["O", "4c", 0.0992, 0.2791, 0.8588], ["O", "4c", 0.0997, 0.7755, 0.3309], ["O", "4c", 0.0989, 0.7787, 0.8299], ["O", "4c", 0.1545, 0.581, 0.5919], ["O", "4c", 0.1559, 0.0895, 0.2223], ["O", "4c", 0.1987, 0.3862, -0.001], ["O", "4c", 0.199, 0.8887, 0.9035], ["O", "4c", 0.2109, 0.3148, 0.492], ["O", "4c", 0.2106, 0.8168, 0.4338], ["O", "4c", 0.25, 0.6158, 0.8253]], "relaxed_in": "r²SCAN", "before_relaxation": {"source": "a calculated one from the Materials Project", "space_group": "C2", "cell": {"a": 42.938, "b": 5.527, "c": 5.478, "beta": 97.05}, "sites": [["Bi", "4c", 0.0696, 0, 0.0416], ["Bi", "4c", 0.0698, 0.5025, 0.5925], ["Bi", "4c", 0.1304, 0.0048, 0.5963], ["Bi", "4c", 0.13, 0.5019, 0.1489], ["Bi", "4c", 0.2495, 0.0128, 0.7532], ["Ti", "4c", 0.1978, 0.0594, 0.2004], ["Nb", "4c", 0.1978, 0.5631, 0.7045], ["W", "2a", 0, 0.5491, 0], ["W", "2b", 0, 0.0491, 0.5], ["O", "4c", 0.0085, 0.3241, 0.255], ["O", "4c", 0.0086, 0.8241, 0.2614], ["O", "4c", 0.0431, 0.0995, 0.6251], ["O", "4c", 0.043, 0.6005, 0.9579], ["O", "4c", 0.0995, 0.2741, 0.3554], ["O", "4c", 0.1004, 0.2767, 0.8568], ["O", "4c", 0.0996, 0.774, 0.3366], ["O", "4c", 0.1004, 0.7753, 0.8385], ["O", "4c", 0.1549, 0.5771, 0.5867], ["O", "4c", 0.1565, 0.077, 0.2303], ["O", "4c", 0.1979, 0.3827, 0.005], ["O", "4c", 0.1983, 0.8877, 0.8989], ["O", "4c", 0.2114, 0.3023, 0.4982], ["O", "4c", 0.2115, 0.806, 0.4282], ["O", "4c", 0.2498, 0.609, 0.8317]]}}, "values": {"formation_energy_eV_per_atom": -2.05, "energy_above_hull_meV_per_atom": 1, "cohesive_energy_eV_per_atom": 5.23, "band_gap_eV": 2.26, "gap_is_direct": false, "least_direct_gap_eV": 2.34, "density_g_per_cm3": 8.55, "volume_Å3_per_atom": 13.6, "magnetic_order": "none", "formation_energy_with_spin_orbit_eV_per_atom": -1.943, "band_gap_with_spin_orbit_eV": 2.17, "least_direct_gap_with_spin_orbit_eV": 2.21, "dimensions_of_bonding": 3, "is_polar": true, "nearest_neighbours_Å": {"Ti–O": 1.79, "W–O": 1.79, "Nb–O": 1.85, "Bi–O": 2.17}, "neighbours": {"Bi1, Bi2, Bi3 and Bi4": "6 O at 2.17 to 2.57 Å", "Bi5": "8 O at 2.23 to 2.66 Å", "Ti": "6 O at 1.79 to 2.24 Å [TiO₆ octahedron, uneven bonds, angles 77 to 103°]", "Nb": "6 O at 1.85 to 2.24 Å [NbO₆ octahedron, uneven bonds, angles 77 to 102°]", "W1 and W2": "6 O (4 at 1.79 to 1.87 and 2 at 2.14 Å) [WO₆ octahedron, uneven bonds, angles 81 to 100°]", "O1 and O2": "2 W (1 at 1.79 to 1.80 and 1 at 2.14 Å) (158° apart)", "O3 and O4": "1 W at 1.87 Å and 2 Bi at 2.44 to 2.50 Å", "O5": "4 Bi (3 at 2.18 to 2.28 and 1 at 2.56 Å)", "O6, O7 and O8": "4 Bi at 2.17 to 2.57 Å", "O9": "1 Nb at 1.85 Å and 2 Bi at 2.53 and 2.56 Å", "O10": "1 Ti at 1.79 Å and 2 Bi at 2.48 and 2.49 Å", "O11 and O12": "1 Nb at 1.90 to 2.07 Å, 1 Ti at 1.89 to 2.07 Å (Nb–O–Ti 153 to 154°) and 1 Bi at 2.46 to 2.52 Å", "O13 and O14": "1 Nb at 1.93 to 2.11 Å, 1 Ti at 1.90 to 2.11 Å (Nb–O–Ti 148°) and 2 Bi at 2.50 to 2.66 Å", "O15": "2 Bi at 2.23 and 2.33 Å, 1 Nb at 2.24 Å and 1 Ti at 2.24 Å"}, "shortest_distances_of_other_pairs_Å": {"Bi–Nb": 3.28, "Bi–Ti": 3.32, "Bi–Bi": 3.65, "Bi–W": 3.84, "Ti–Nb": 3.85, "W–W": 3.86}, "lowest_mixture_of_other_formulas": [{"formula": "Bi3TiNbO9", "space_group": "P2_1", "share_of_atoms": 0.609, "formation_energy_eV_per_atom": -2.185, "structure_is_from": "the Materials Project"}, {"formula": "Bi2WO6", "space_group": "Pca2_1", "share_of_atoms": 0.391, "formation_energy_eV_per_atom": -1.844, "structure_is_from": "the Materials Project"}], "energy_above_that_mixture_meV_per_atom": 1}, "notes_on_the_results": {"notes": ["Through their 6 O, Bi1 and Bi2 each share edges with 6 Bi, and corners with 2 Bi (Bi–O–Bi 114 to 115°) and 2 W. Through their 6 O, Bi3 and Bi4 each share edges with 6 Bi, and corners with 2 Bi (Bi–O–Bi 114 to 115°), 1 Ti and 1 Nb. Through its 8 O, Bi5 shares faces with 1 Ti and 1 Nb, edges with 2 Bi, 2 Ti and 2 Nb, and corners with 2 Bi, 1 Ti and 1 Nb. Through its 6 O, Ti shares a face with 1 Bi, edges with 2 Bi, and corners with 3 Bi and 5 Nb. Through its 6 O, Nb shares a face with 1 Bi, edges with 2 Bi, and corners with 3 Bi and 5 Ti. Through its 6 O, each W shares corners with 4 Bi and 4 W (W–O–W 158°).", "The formation energy is relative to rhombohedral Bi, ω-Ti (lower in r²SCAN than its usual form), bcc Nb, bcc W and O₂ molecules.", "No moments survive from a start with parallel spins.", "The band gap is indirect, from a point near k = (0.23, 0, −0.23) to the zone-boundary point k = (1, 0, 0). The least direct gap lies at a point near k = (0.36, 0, 0.15). Here k is in the reciprocal axes of the conventional cell.", "Without spin–orbit coupling, a wide gap in r²SCAN of an oxide of Bi is typically within about 10% of the measured edge of absorption."]}, "run_times": {"relaxation_and_ground_state": ["The learned potential PET-MAD, first guess at the structure, which DFT may not use (46 atoms): 15 s on 4 vCPUs (Intel Xeon).", "r²SCAN single point, 2 runs (46 atoms): 86 s (77 k-points) and 1.9 min (25 k-points, spin-polarised) on 4 vCPUs (Intel Xeon 6975P-C).", "r²SCAN single point (46 atoms, 20 k-points): 13 s on 16 vCPUs (AMD EPYC).", "r²SCAN relaxation (46 atoms, 25 k-points, 10 steps): 3.0 min on 4 vCPUs (Intel Xeon 6975P-C).", "r²SCAN single point with band energies, 2 runs (46 atoms, 25 k-points): 3.3 min (bands at 53 k-points) and 4.3 min (bands at 32 k-points) on 4 vCPUs (Intel Xeon).", "r²SCAN single point with band energies (46 atoms, 25 k-points, bands at 10 k-points): 18 s on 16 vCPUs (AMD EPYC).", "r²SCAN+SOC single point with band energies (46 atoms, 20 k-points, bands at 14 k-points): 5 s on one H100 GPU.", "Together these used 65 vCPU-minutes and 5 s of an H100."]}}